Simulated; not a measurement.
{"film": "amorphous In–Zn oxide (In:Zn = 2:1)", "defect": "a doubly ionised oxygen vacancy", "series": "Oxygen vacancies in whole cells of amorphous In–Ga–Zn oxides, from film to film", "method": "Plane-wave PAW DFT in our DFT code, at the one k-point (¼, ¼, ¼) and at the film's own fixed lattice. r²SCAN found the structures, with the middle of a smooth cutoff at 330 eV in the searches and then at 540 eV. HSE06, DD-PBE0 and HISS are single points at those structures, at 510 eV. DD-PBE0 has 1/ε∞ = 0.246 of exact exchange, by the film's calculated ε∞, and HISS is a double range-separated hybrid. An even number of electrons was relaxed without spin, and then tested for a lower magnetic state in r²SCAN, but not in the hybrids. \"HSE06, relaxed\" has each structure converged again in HSE06. The search alone was at the k-point (½, ½, ½). A site is named by the metals about its O in the perfect film. A vacancy's site is the O's place that is left over when all O are matched to those by the least movement. The vacancy was relaxed at every O, and again with each near O halfway into it. Further starts came from a learned potential, which relaxed nine hard shakes at every O, and annealed the 16 lowest sites for 16 ps at up to 900 K. The neutral vacancy was relaxed at every O and about the lowest ionised forms, with metals drawn together, but had no anneal of its own, which may raise the level. A neutral form counts only if it keeps its electrons, though one that gives them to the conduction band may lie lower. A minimum or a hop wasn't kept if its atoms that move over 0.5 Å (16 or more, for a neutral form) form a chain across the cell, and so join their own images. A glass can relax for good when it's disturbed. So at low or limiting minima the defect was undone and the film relaxed, and any gain of over 0.05 eV was added back there, and at each minimum that is nearer to that film than to the first. That test can miss a gain, so a low site may still owe some of its depth to one. It can also find a gain that a form hadn't taken, which puts that form too high. A vacancy's O was put back in its own place and in other holes, 24 of them for the lowest sites. Hops between those minima were then tried in rounds, the likeliest to carry the flow first, by nudged elastic bands, and each saddle was converged and relaxed down both sides. It gets the lesser of their gains, and lies no lower than either. A converged elastic band also joins its own ends, at its top, and a low one that failed to was run longer, with twice the images. A band can step over a narrow saddle or a gain, or pass through a minimum or a hop that spans the cell, and so may join its ends too low. A minimum's chain across the cell was counted from the first film. But once the search had ended, up to two refused minima of charge +2 were tested further, if they lay over 0.05 eV under the lowest and had no chain as counted from a film that had relaxed for good. Each was kept if it stayed that low after more tests for a gain, and also after allowing for its change against plain vacancies in a cell four times as large. A gain that those tests found was also added back at any kept minimum that is nearer to its film than to every earlier one. The long-range barrier is the top of the lowest way that was found from a site to its own periodic image, over the cell's lowest site, without the zero-point energy. The diffusivity D is that of one defect in equilibrium on the whole periodic network, as the mean of three axes. The search aims at the lowest way in any direction, so D is often that of one channel, which repeats from cell to cell. Rates are from harmonic transition-state theory with quantum modes and no thermal expansion, times Skodje and Truhlar's tunnelling factor for a parabolic barrier. A prefactor is one saddle's rate divided by exp(−barrier/kT), so it includes the zero-point energy, which the barrier leaves out. Every method's rate has r²SCAN's prefactor, in which any other mode within 15 cm⁻¹ of zero counts as 15. The modes are the whole cell's, at the search's settings. A site's share of the time includes its vibrations' free energy, and a rate from the lowest site counts only for that site's share. Only the sites and saddles that matter most were converged at 540 eV, and have their own hybrids and modes. The rest keep the search's energies, moved as those moved on average, though a hybrid can reorder them by a few tenths of an eV. A linear fit of ours, of the hybrids' energies to interatomic distances, then picked any further minima of charge +2 that a hybrid might put under the lowest, and up to three of those were converged too. One was passed over if it lay in another relaxed film, or if its own or a neighbour's undoing showed a gain in r²SCAN, or by that fit one of over half its depth in a hybrid. No value is the fit's. It also picked saddles to converge, where their assumed heights made a hybrid's way across seem too low or too high. A step's free energy is never taken as lower than that of either end. Where unconverged minima more than halved D in that way, the weightiest were converged too. A missed hop would make D too low, and a missed deeper site too high. A real film also has rarer and deeper sites than one cell, and other defects that trap, so fewer defects should move more slowly there. A formation energy has the Fermi level at the same method's conduction edge, with the atoms at rest, counts O from ½O₂ and H from ½H₂, and has Kumagai and Oba's correction for a charge's images, as the mean over the cell's converged structures at that charge. The level is the Fermi level at which the lowest forms that were found at the two charges tie, wherever they lie in the cell. It's counted from that edge, so one in the gap is negative. D is the vacancy's, as the net flow of O that it carries, and not a tracer's. D at the edge is for the Fermi level at the conduction edge, if the ionised vacancy freely becomes the cell's lowest neutral one, which is assumed not to move. That one's hops would raise it, and a lower neutral form would lower it. It leaves out the charge +1, and the change in vibrations between those two. In, Ga and Zn count as bonded to O within 2.65, 2.35 and 2.5 Å, and to H within 2.45, 2.2 and 2.25. A bond to O is broken or made if it passes that by 0.15 Å on both sides. Each quantity is over those cells that have it. Without the gains that were added back, r²SCAN's mean barrier in the search would be 1.23 eV and not 1.12.", "film's_making": "The film is modelled by 8 cubic, periodic and stoichiometric cells of 168 atoms, with no surface and no hydrogen of their own. A learned potential cooled each from a melt, at 30 K/ps from 1,900 to 700 K, at no pressure. Most compositions were cooled more slowly, but those like this one then tend to crystallise. r²SCAN relaxed the cells to zero pressure, though a cube keeps a shear stress of about 1 GPa, and aged them: it put a vacancy (neutral, and +2) or a proton at each O, or a hydride beside each metal atom, relaxed, undid that and relaxed again, and kept any form that was over 0.04 eV lower with no O–O or metal–metal bond. A wider search can still find lower ones. A sputtered or ALD film isn't made so, and its structure may differ.", "known_errors": {"sites": "In six cells of different compositions, r²SCAN's search for the ionised vacancy went on with more starts at every O, about 65% more hops and a longer anneal at 1,000 K, which lowered the lowest site in two, by 0.05 and 0.15 eV (2 and 10% of the long-range barrier). None of those cells was of lowered density. A minimum that is nearer to several relaxed films than to the first takes the greatest of their gains, which may be too much. At the search's own sites every method takes r²SCAN's gain, which the lowest has in about a third of the cells. Some of a site's depth in a hybrid may be a gain of the film's that r²SCAN lacks. The remaining tests were of defects at single sites in such films. Forms in five compositions were relaxed again in cells eight times as large, in r²SCAN at the lower cutoff and with no new search. Some bare vacancies then gave their electrons to the band, and fell by 0.4 to 1.5 eV (30% of r²SCAN's gap or more), so the small cell can hold forms that a film wouldn't. They were all three neutral ones whose filled level lay within 0.3 eV of the conduction edge, three of 13 from there to 0.7, and seven of nine at +1 within 0.6, but none of 13 deeper forms. With electrons kept at the defect, 39 levels moved by 0.05 eV (root mean square; 4% of that gap), and 81 formation energies by 0.06, but 20 others, in which more than five atoms move over 0.5 Å, by 0.18 (15%). At the same structures, 16 r²SCAN levels differed in VASP by 0.04 eV, and 40 formation energies by 0.07 (root mean squares; 3 and 5% of the gap). From each method's conduction edge, 29 levels lay on average 0.57 eV higher in r²SCAN than in the RPA with G₀W₀'s edge, and 0.40 higher in HSE06 (19 and 14% of G₀W₀'s gap). DD-PBE0's and HISS's differed from the RPA's by 2 and 5% of it (root mean squares), though their gaps are 17% wider.", "diffusion": "An ionised vacancy's change fills much of so small a cell, so one cell's figures are rough. In six cells of different compositions, r²SCAN's search went on with more starts at every O, about 65% more hops and a longer anneal at 1,000 K. That found a lower way across in three, by 0.10 to 0.32 eV, and moved the barrier by 0.13 eV (root mean square; 9%) and D at 300 °C by 0.9 of a decade. In 12 cells the lowest site and the two weightiest saddles were converged again in a cell eight times as large, in r²SCAN at the lower cutoff and with no new search. The heights of 19 saddles moved by 0.27 eV (root mean square; 19% of the mean barrier), and by up to 0.8, while 5 didn't converge. None of those cells was of lowered density. A minimum that is nearer to several relaxed films than to the first takes the greatest of their gains, which may be too much. At the search's own sites every method takes r²SCAN's gain, which the lowest has in about a third of the cells. Some of a site's depth in a hybrid may be a gain of the film's that r²SCAN lacks. The remaining tests were of single hops in such films. At the full cutoff and with opposite finite differences, 12 hops' r²SCAN prefactors moved by 0.08 of a decade (root mean square; 20%), but the harmonic approximation itself wasn't tested. At the same structures, 31 r²SCAN barriers differed in VASP by 0.05 eV (root mean square; 6%). Against the RPA at the same structures, 36 barriers of defects with H were on average 12% lower in r²SCAN, and 7 to 8% in HSE06 and DD-PBE0, while HISS's scattered by 12%. For 24 of bare vacancies, the root mean square difference was 5% in HSE06 and DD-PBE0, 10% in r²SCAN and 14% in HISS."}, "lab_check": {"sites": "We found no measured thermodynamic level or formation energy of this defect in an amorphous film, so those and their trends with composition are unchecked. In crystalline ZnO, each method makes the vacancy deep, with no stable +1 charge, as is observed. Its filled level's depth there was 32% (1.0 eV) less than its absorption peak's energy in HSE06, which misses our bar of 0.8 eV, and 9 to 11% less in DD-PBE0 and HISS. With no bar set, 53 neutral vacancies' filled levels in amorphous InGaZnO₄ were compared with the mean optical depths of states in two sorts of transistor, which were put down to vacancies only by comparison with DFT. On average HSE06's were 17 and 31% too shallow, DD-PBE0's 36 and 13% too deep, and HISS's within 15%. HSE06's gap of amorphous InGaZnO₄ is 21% under measured ones, and DD-PBE0's and HISS's are 8 to 9% over.", "diffusion": "We found no measured barrier or rate that is known to be this defect's, so these values are unchecked. Models of films' anneals and transistors' drift that were built on like calculations have missed their tests against measurements."}, "density_g/cm³": 6.48, "cells": 8, "the level (+2/0) between a cell's lowest forms, from the conduction edge, in eV": {"cells": 8, "mean": {"r²SCAN": 0.67, "DD-PBE0": 0.25, "HISS": 0.3}, "standard_deviation": {"r²SCAN": 0.17, "DD-PBE0": 0.15, "HISS": 0.16}, "least": {"r²SCAN": 0.48, "DD-PBE0": 0.07, "HISS": 0.11}, "most": {"r²SCAN": 0.98, "DD-PBE0": 0.45, "HISS": 0.56}, "note": "In 3 of those cells it rests on a trap that is shallow in r²SCAN, and half or more of such forms ionised in a larger cell."}, "a cell's lowest formation energy at charge +2, with the Fermi level at the conduction edge, in eV": {"cells": 8, "mean": {"r²SCAN": 1.15, "DD-PBE0": 1.8, "HISS": 2.11}, "standard_deviation": {"r²SCAN": 0.2, "DD-PBE0": 0.18, "HISS": 0.23}, "least": {"r²SCAN": 0.83, "DD-PBE0": 1.59}, "most": {"r²SCAN": 1.5, "DD-PBE0": 2.16, "HISS": 2.5}}, "a cell's lowest formation energy at charge 0, with the Fermi level at the conduction edge, in eV": {"cells": 8, "mean": {"r²SCAN": 2.49, "DD-PBE0": 2.31, "HISS": 2.7}, "standard_deviation": {"r²SCAN": 0.21, "DD-PBE0": 0.18, "HISS": 0.18}, "least": {"r²SCAN": 2.11, "DD-PBE0": 2.06, "HISS": 2.39}, "most": {"r²SCAN": 2.79, "DD-PBE0": 2.56, "HISS": 2.9}}, "the long-range barrier at charge +2, in eV": {"cells": 8, "mean": {"r²SCAN": 1.12, "DD-PBE0": 1.15, "HISS": 1.31}, "standard_deviation": {"r²SCAN": 0.25, "DD-PBE0": 0.2, "HISS": 0.22}, "least": {"r²SCAN": 0.85, "DD-PBE0": 0.9, "HISS": 0.99}, "most": {"r²SCAN": 1.66, "DD-PBE0": 1.52, "HISS": 1.6}}, "D's activation energy from 100 to 400 °C, in eV": {"cells": 8, "mean": {"r²SCAN": 1.08, "DD-PBE0": 1.13, "HISS": 1.28}, "standard_deviation": {"r²SCAN": 0.31, "DD-PBE0": 0.26, "HISS": 0.22}, "least": {"r²SCAN": 0.79, "DD-PBE0": 0.84, "HISS": 0.94}, "most": {"r²SCAN": 1.79, "DD-PBE0": 1.67, "HISS": 1.56}}, "the formation energy at charge +2 at the top of the lowest way of hops across a cell, with the Fermi level at the conduction edge, in eV": {"cells": 8, "mean": {"r²SCAN": 2.27, "DD-PBE0": 2.96, "HISS": 3.42}, "standard_deviation": {"r²SCAN": 0.14, "DD-PBE0": 0.17, "HISS": 0.22}, "least": {"r²SCAN": 2.09, "DD-PBE0": 2.71, "HISS": 3.14}, "most": {"r²SCAN": 2.49, "DD-PBE0": 3.18, "HISS": 3.71}}, "log10 of D, in cm²/s, at 100 °C": {"cells": 8, "mean": {"r²SCAN": -15.6, "DD-PBE0": -16.1, "HISS": -18.1}, "standard_deviation": {"r²SCAN": 3.4, "DD-PBE0": 3.0, "HISS": 3.0}}, "log10 of D, in cm²/s, at 200 °C": {"cells": 8, "mean": {"r²SCAN": -12.4, "DD-PBE0": -12.9, "HISS": -14.4}, "standard_deviation": {"r²SCAN": 2.6, "DD-PBE0": 2.3, "HISS": 2.4}}, "log10 of D, in cm²/s, at 300 °C": {"cells": 8, "mean": {"r²SCAN": -10.4, "DD-PBE0": -10.8, "HISS": -12.0}, "standard_deviation": {"r²SCAN": 2.0, "DD-PBE0": 1.9, "HISS": 2.0}}, "log10 of D, in cm²/s, at 400 °C": {"cells": 8, "mean": {"r²SCAN": -9.1, "DD-PBE0": -9.3, "HISS": -10.4}, "standard_deviation": {"r²SCAN": 1.6, "DD-PBE0": 1.5, "HISS": 1.8}}, "log10 of D at the edge, in cm²/s, at 100 °C": {"cells": 8, "mean": {"r²SCAN": -15.6, "DD-PBE0": -16.1, "HISS": -18.1}, "standard_deviation": {"r²SCAN": 3.4, "DD-PBE0": 3.0, "HISS": 3.0}}, "log10 of D at the edge, in cm²/s, at 200 °C": {"cells": 8, "mean": {"r²SCAN": -12.4, "DD-PBE0": -12.9, "HISS": -14.4}, "standard_deviation": {"r²SCAN": 2.6, "DD-PBE0": 2.3, "HISS": 2.4}}, "log10 of D at the edge, in cm²/s, at 300 °C": {"cells": 8, "mean": {"r²SCAN": -10.4, "DD-PBE0": -10.8, "HISS": -12.0}, "standard_deviation": {"r²SCAN": 2.0, "DD-PBE0": 1.8, "HISS": 2.0}}, "log10 of D at the edge, in cm²/s, at 400 °C": {"cells": 8, "mean": {"r²SCAN": -9.1, "DD-PBE0": -9.3, "HISS": -10.4}, "standard_deviation": {"r²SCAN": 1.6, "DD-PBE0": 1.5, "HISS": 1.8}}, "r²SCAN's_energy_at_charge_+2_after_a_plain_relaxation,_over_its_cell's_mean,_by_the_metals_about_the_O_eV": {"In2Zn": "-0.25, with a standard deviation of 0.51 over 69 sites", "InZn2": "-0.09, with a standard deviation of 0.67 over 17 sites", "Zn4": "0.01, with a standard deviation of 0.56 over 8 sites", "InZn3": "0.01, with a standard deviation of 0.44 over 40 sites", "In3": "0.02, with a standard deviation of 0.56 over 87 sites", "In3Zn": "0.02, with a standard deviation of 0.63 over 236 sites", "In2Zn2": "0.03, with a standard deviation of 0.49 over 148 sites", "In4": "0.07, with a standard deviation of 0.66 over 147 sites"}}